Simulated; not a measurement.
{"formula": "Ag8Al2Sn", "space_group": "C2/m", "property": "electric field gradients and quadrupole couplings", "method": {"name": "r²SCAN", "program": "dft", "known_error": "In our tests on 74 crystals, 83 quadrupole couplings of various elements lay typically 10% from the measured ones, and within 25% four times in five, though small ones can be far off."}, "notes": ["The gradients are for atoms at rest. Vzz is the tensor's principal value of largest size. A coupling is the size of eQVzz/h, for the isotope's tabulated quadrupole moment Q (Stone, IAEA, INDC(NDS)-0833, 2021). A site's number counts its element's sites in the structure's order.", "Spin–orbit coupling is left out, which can move the gradients at and beside Sn. In our tests it moved some heavy elements' by next to nothing, and Bi's in Bi₂Se₃ by over half.", "The remaining notes are on the crystal's structure and ground state.", "r²SCAN puts grey tin, the reference for Sn, about 0.1 eV per atom too far below white tin, the metal (against the real difference in Mehl et al., arXiv:2010.07168). So a metal's formation energy can be about 0.1 eV too high for each Sn atom, as our fit to measured intermetallics also finds, with a wide scatter. That changes its energy above the hull only where elemental Sn is a competing phase."], "caution": "Some of these results are doubtful; see the notes after them.", "structure": {"cell": {"a": 14.636, "b": 4.172, "c": 6.532, "beta": 106.44}, "sites": [["Ag", "4i", 0.0988, 0, 0.4639], ["Ag", "4i", 0.1836, 0, 0.9192], ["Ag", "4i", 0.3534, 0, 0.7906], ["Ag", "4i", 0.4516, 0, 0.2748], ["Al", "4i", 0.2762, 0, 0.3575], ["Sn", "2a", 0, 0, 0]], "relaxed_in": "r²SCAN", "starting_structure": "a calculated one from the Alexandria database"}, "values": {"sites": {"Ag1": {"Vzz_1e21_V_per_m2": 2.62, "asymmetry": 0.49}, "Ag2": {"Vzz_1e21_V_per_m2": null}, "Ag3": {"Vzz_1e21_V_per_m2": -2.36, "asymmetry": 0.93}, "Ag4": {"Vzz_1e21_V_per_m2": null}, "Al": {"Vzz_1e21_V_per_m2": -0.54, "asymmetry": 0.18, "Vzz_axis": "at 27° to its shortest bond (to Ag)", "isotope": "27Al", "quadrupole_coupling_size_MHz": 1.91, "highest_NQR_line_MHz": 0.57}, "Sn": {"Vzz_1e21_V_per_m2": null}}}, "ground_state": {"method": "r²SCAN", "program": "dft", "energy_above_hull_meV_per_atom": 51, "magnetic_order": "none"}, "notes_on_the_results": {"notes": ["In 10²¹ V/m², Vzz comes out as +0.81 (asymmetry 0.33) at Ag2, +0.44 (asymmetry 0.39) at Ag4 and +3.46 (asymmetry 0.98) at Sn. That isn't given as a value, since it changes much with the k-points.", "At Al, a coarser mesh of k-points changes the gradient by 18%.", "By Löwdin's projections, Al's p orbital along the axis of Vzz holds 0.96 electrons, and the two across it 0.87 each on average. These counts move charge from anions to cations, so they compare only between sites with like neighbours, and to about 0.03 electron. In our tests an imbalance of under 0.2 electron followed the gradient poorly.", "At Ag1 and Ag3, a coarser mesh of k-points may change the gradient by up to a quarter, or by 0.04 × 10²¹ V/m² where it is small.", "Where the asymmetry is near 1, Vzz's sign and axis say little."]}, "run_times": {"this_property": ["r²SCAN single point with electric field gradients, 2 runs (11 atoms): 11 s (450 k-points) and 21 s (1,024 k-points) on 16 vCPUs (AMD EPYC).", "r²SCAN single point (11 atoms, 450 k-points): 18 s on 16 vCPUs (AMD EPYC).", "Together these used 13 vCPU-minutes."]}}